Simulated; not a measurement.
{"formula": "HfZrPd", "space_group": "P4/mmm", "property": "electric field gradients and quadrupole couplings", "method": {"name": "r²SCAN", "program": "our DFT code", "known_error": "In our tests on 74 crystals, 83 quadrupole couplings of various elements lay typically 10% from the measured ones, and within 25% four times in five, though small ones can be far off."}, "notes": ["The gradients are for atoms at rest. Vzz is the tensor's principal value of largest size. A coupling is the size of eQVzz/h, for the isotope's tabulated quadrupole moment Q (Stone, IAEA, INDC(NDS)-0833, 2021). A site's number counts its element's sites in the structure's order.", "Spin–orbit coupling is left out, which can move the gradients at and beside Hf. In our tests it moved some heavy elements' by next to nothing, and Bi's in Bi₂Se₃ by over half."], "caution": "Some of these results are doubtful; see the notes after them.", "structure": {"cell": {"a": 3.305, "c": 10.788}, "sites": [["Hf", "2g", 0, 0, 0.3449], ["Zr", "2h", 0.5, 0.5, 0.1596], ["Pd", "1a", 0, 0, 0], ["Pd", "1d", 0.5, 0.5, 0.5]], "relaxed_in": "r²SCAN", "starting_structure": "a calculated one from the Open Quantum Materials Database"}, "values": {"sites": {"Hf": {"Vzz_1e21_V_per_m2": 9.95, "asymmetry": 0.0, "Vzz_axis": "along c", "isotope": "177Hf", "quadrupole_coupling_size_MHz": 811, "highest_NQR_line_MHz": 174}, "Zr": {"Vzz_1e21_V_per_m2": 2.89, "asymmetry": 0.0, "isotope": "91Zr", "quadrupole_coupling_size_MHz": 12.3, "highest_NQR_line_MHz": 3.68}, "Pd1": {"Vzz_1e21_V_per_m2": -6.08, "asymmetry": 0.0, "isotope": "105Pd", "quadrupole_coupling_size_MHz": 97.1, "highest_NQR_line_MHz": 29.1}, "Pd2": {"Vzz_1e21_V_per_m2": -6.96, "asymmetry": 0.0, "isotope": "105Pd", "quadrupole_coupling_size_MHz": 111, "highest_NQR_line_MHz": 33.3}}}, "ground_state": {"method": "r²SCAN", "program": "our DFT code", "energy_above_hull_meV_per_atom": 0, "magnetic_order": "none"}, "notes_on_the_results": {"notes": ["The gradient at Pd1 and Pd2 is what is left of large parts that cancel. In our repeats of gradients over 0.3 × 10²¹ V/m² that passed our other checks, our DFT code's and VASP's sizes differed by over a quarter at 3 of 36 sites of Pd and 12 of 55 of Pt.", "At Zr, Pd1 and Pd2, a coarser mesh of k-points may change the gradient by up to a quarter, or by 0.04 × 10²¹ V/m² where it is small."]}, "run_times": {"this_property": ["Our DFT code, r²SCAN single point with electric field gradients (6 atoms, 3,240 k-points): 14 s on 16 vCPUs (Intel Xeon).", "Our DFT code, r²SCAN single point with electric field gradients (6 atoms, 1,568 k-points): 47 s on 4 vCPUs (Intel Xeon).", "Together these used 6.9 vCPU-minutes."]}}